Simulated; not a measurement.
{"formula": "Ti3S4", "space_group": "C2/m", "property": "electric field gradients and quadrupole couplings", "method": {"name": "r²SCAN", "program": "dft", "known_error": "In our tests on 74 crystals, none a known magnet or with a U, 83 quadrupole couplings lay typically 10% from the measured ones, but small ones can be far off, and in four salts with nearly degenerate d orbitals Fe's Mössbauer splittings were mostly 1.6 to 3 times too large."}, "notes": ["The gradients are for atoms at rest. Vzz is the tensor's principal value of largest size. A coupling is the size of eQVzz/h, for the isotope's tabulated quadrupole moment Q (Stone, IAEA, INDC(NDS)-0833, 2021). A site's number counts its element's sites in the structure's order.", "The gradients are those of the magnetic state, whose order, uneven filling of the orbitals or slight distortion can give a site a gradient or an asymmetry that the structure's symmetry forbids. Where it makes a site's atoms differ, the largest is given. An NQR line leaves out the hyperfine field of that order, which would split it.", "The remaining notes are on the crystal's structure and ground state.", "Without a U, r²SCAN can turn an insulating sulfide or selenide with moments into a metal, as r²SCAN did GaV₄S₈ in our tests, though most such metals had no gap in HSE06 either.", "r²SCAN can give a metal moments that are too large, or that the real one lacks, and can choose the wrong order."], "caution": "Some of these results are doubtful; see the notes after them.", "values": {"sites": {"Ti1": {"Vzz_1e21_V_per_m2": -2.94, "asymmetry": 0.41, "Vzz_axis": "at 35° to its shortest bond (to S)", "isotope": "49Ti", "quadrupole_coupling_size_MHz": 17.6, "highest_NQR_line_MHz": 3.7}, "Ti2": {"Vzz_1e21_V_per_m2": -3.27, "asymmetry": 0.03, "Vzz_axis": "at 51° to its shortest bond (to S)", "isotope": "49Ti", "quadrupole_coupling_size_MHz": 19.5, "highest_NQR_line_MHz": 4.19}, "S1": {"Vzz_1e21_V_per_m2": -1.03, "asymmetry": 0.94, "isotope": "33S", "quadrupole_coupling_size_MHz": 1.73, "highest_NQR_line_MHz": 0.986}, "S2": {"Vzz_1e21_V_per_m2": -1.76, "asymmetry": 0.5, "isotope": "33S", "quadrupole_coupling_size_MHz": 2.95, "highest_NQR_line_MHz": 1.54}}}, "structure": {"cell": {"a": 13.25, "b": 3.378, "c": 6.015, "beta": 116.56}, "sites": [["Ti", "2a", 0, 0, 0], ["Ti", "4i", 0.2548, 0, 0.2778], ["S", "4i", 0.1208, 0, 0.4502], ["S", "4i", 0.3691, 0, 0.0335]], "relaxed_in": "r²SCAN", "starting_structure": "a calculated one from the Alexandria database"}, "ground_state": {"method": "r²SCAN", "program": "dft", "energy_above_hull_meV_per_atom": 35, "magnetic_order": "ferromagnetic", "kind_of_order_is_decided_in_this_method": false}, "notes_on_the_results": {"notes": ["At S1 and S2, a coarser mesh of k-points may change the gradient by up to a quarter, or by 0.04 × 10²¹ V/m² where it is small.", "Where the asymmetry is near 1, Vzz's sign and axis say little.", "The remaining notes are on the crystal's structure and ground state.", "The crystal lies 35 meV per atom above another structure of this formula, one built by analogy with a form of Ti₃Se₄, in space group P6_3/m.", "The magnetic order is undecided, since the lowest states are too close to rank with confidence."]}, "run_times": {"this_property": ["r²SCAN single point with electric field gradients, 2 runs (7 atoms, spin-polarised): 62 s (1,536 k-points) and 95 s (3,456 k-points) on 16 vCPUs (AMD EPYC)."]}}